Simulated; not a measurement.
{"formula": "SrCaNi3", "space_group": "P3m1", "property": "orbital make-up of the electronic states", "method": {"name": "r²SCAN+rVV10, with Löwdin's projections of the states", "program": "our DFT code", "known_error": "In our tests on 61 crystals, our DFT code and VASP agreed within 0.05 eV on a centre and 1 point on a share nine times in ten, but another choice of orbitals often changes a share by 10 to 60% of itself, and typically moves a centre by 0.1 eV, or by 0.3 for an early metal's d and 0.7 for a metal's p."}, "notes": ["Our DFT code projects the states on free atoms' orbitals, made orthogonal by Löwdin's method, and our own script averages over energy, so counts and shares are approximate.", "A shell's centre is the mean energy of the middle 80% of its filled states, over all its element's atoms, and its marks are the means around their 10% and 90% points. Its count includes its share of the bonds, so a formally empty shell has one too.", "Energies are from the Fermi level, and states are counted down to −12 eV. A shell may have gaps between its marks, so its centre is a mean and needn't be a level. Weight in a distant band can pull a mark far out, and the centre too.", "Densities of states are of both spins, and are converged to about 5%, except beside narrow peaks and in dips. Those at the Fermi level are averaged over about 0.1 eV, so beside a steep edge they take in its tail.", "The rest of the states lies in shells that aren't named, such as most elements' outer s, or in no orbital, as between the atoms. Most metals' empty p shells aren't projected on, so their neighbours' counts and shares take in part of that weight.", "The empty d shells of Sr and Ca are projected on for the shares, and not for the counts.", "The d shells of Sr and Ca are wide enough to take in part of the neighbours' states, so their weight at the Fermi level can be too high."], "caution": "The crystal's structure or ground state is in some doubt; see the notes after the results.", "structure": {"cell": {"a": 4.02, "c": 8.318}, "sites": [["Sr", "1a", 0, 0, 0], ["Ca", "1b", "1/3", "2/3", 0.4392], ["Ni", "1a", 0, 0, 0.6663], ["Ni", "1b", "1/3", "2/3", 0.7533], ["Ni", "1c", "2/3", "1/3", 0.7067]], "relaxed_in": "r²SCAN+rVV10", "starting_structure": "a calculated one from the Open Quantum Materials Database"}, "values": {"filled_shells": {"Ni 3d": {"electrons_per_atom": 9.0, "centre_eV": -1.79, "lower_mark_eV": -3.3, "upper_mark_eV": -0.5}}, "states_at_the_fermi_level_per_eV_per_atom": 0.66, "mean_states_per_eV_per_atom_in_ranges_from_the_fermi_level": {"−1.5 to 0 eV": 1.73, "−0.3 to 0 eV": 0.81, "0 to 0.3 eV": 0.69, "0 to 1.5 eV": 0.75}, "shares_at_the_fermi_level_percent": {"Ni 3d": 66, "Sr 4d": 10, "Ca 3d": 6, "the rest": 17}, "states_at_the_fermi_level_per_eV_per_atom_of_its_element": {"Sr 4d": 0.34, "Ca 3d": 0.21, "Ni 3d": 0.72}}, "ground_state": {"method": "r²SCAN+rVV10", "program": "our DFT code", "energy_above_hull_meV_per_atom": 43, "magnetic_order": "ferromagnetic", "kind_of_order_is_decided_in_this_method": false}, "notes_on_the_results": {"notes": ["Within 1.5 eV of the Fermi level the density of states, per eV and atom and averaged over about 0.1 eV, is highest (2.79) at −0.75 eV. It stays above half of that from −0.97 to −0.33 eV. Within 1.5 eV of the Fermi level it is lowest (0.66) at the Fermi level.", "The remaining notes are on the crystal's structure and ground state.", "The magnetic order is undecided, since the lowest states are too close to rank with confidence. DFT often gives a metal weak moments that the real one lacks, so this one's may not be real."]}, "run_times": {"this_property": ["Our DFT code, r²SCAN+rVV10 single point with density of states, 4 runs (5 atoms, 2,888-point k-mesh for the density of states, spin-polarised): from 51 s (500 k-points) to 81 s (1,575 k-points) on 16 vCPUs (AMD EPYC), summing to 4.3 min.", "Of these, the runs added for the analysis of the shells (methods run: r²SCAN+rVV10) used 35 vCPU-minutes.", "Of these, the runs added for the analysis of the Fermi level (methods run: r²SCAN+rVV10) used 34 vCPU-minutes.", "A calculation may also rest on runs that weren't added for it."]}}